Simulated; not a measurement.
{"formula": "Nd3TaO7", "space_group": "Cmcm", "property": "band gap", "method": {"name": "HSE06, without phonons or spin–orbit coupling, but for the values that name the coupling", "program": "our DFT code"}, "notes": ["Real 4f levels can lie within the gap, and absorb light below it.", "Coordinates of k are in the reciprocal axes of the conventional cell.", "The remaining notes are on the crystal's structure and ground state.", "Nd is calculated as trivalent, with its 4f electrons held in the core, so their moment and levels are left out. Its PAW file is pslibrary's, regenerated with an added f projector that was set by agreement with VASP.", "The ground state's values with spin–orbit coupling are our DFT code's without it, plus the changes that VASP finds in r²SCAN, since our DFT code can't add it with our PAW files that hold 4f electrons in the core."], "caution": "The crystal's structure or ground state is in some doubt; see the notes after the results.", "values": {"band_gap_eV": 4.97, "gap_type": "direct", "valence_top_at": "zone-boundary point k = (1, 0, 0)", "conduction_bottom_at": "zone-boundary point k = (1, 0, 0)", "least_direct_gap_eV": 4.97, "band_gap_with_spin_orbit_eV": 4.91, "least_direct_gap_with_spin_orbit_eV": 4.91}, "structure": {"cell": {"a": 10.979, "b": 7.499, "c": 7.671}, "sites": [["Nd", "4a", 0, 0, 0], ["Nd", "8g", 0.2262, 0.2969, 0.25], ["Ta", "4b", 0, 0.5, 0], ["O", "4c", 0, 0.4307, 0.25], ["O", "8g", 0.131, 0.0235, 0.25], ["O", "16h", 0.1259, 0.3133, 0.5351]], "relaxed_in": "r²SCAN", "starting_structure": "a calculated one from the Materials Project"}, "ground_state": {"method": "r²SCAN", "program": "our DFT code", "energy_above_hull_meV_per_atom": 7, "band_gap_eV": 3.94, "band_gap_with_spin_orbit_eV": 3.88, "magnetic_order_without_4f_moments": "none"}, "notes_on_the_results": {"notes": ["The conduction bands are as low at the zone-boundary point k = (0.5, 0.5, 0), to within 0.01 eV.", "The gap with spin–orbit coupling is HSE06's, less the 0.06 eV that the coupling takes from the gap in VASP's r²SCAN on this structure. That is only an estimate. The least direct gap with it is estimated in the same way. The coupling can't be added in our DFT code, since our PAW files with 4f electrons in the core are only scalar-relativistic.", "The remaining notes are on the crystal's structure and ground state.", "The crystal lies 7 meV per atom above another structure of this formula, in space group Pnma."], "on_the_method": {"known_error": "In our tests on 35 oxides of early transition metals to which it gave over 4 eV, HSE06's gap was always wider than the measured one, mostly an edge of absorption, by 1.0 eV on average."}}, "run_times": {"this_property": ["Our DFT code, HSE06 single point with band energies (22 atoms, 3×3×3 k-mesh, bands at 8 k-points): 4.0 min on 16 vCPUs (AMD EPYC)."]}}